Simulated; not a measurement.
{"formula": "HfP2O6F2", "space_group": "P-3m1", "property": "band gap", "method": {"name": "HSE06, without phonons or spin–orbit coupling, but for the values that name the coupling", "program": "dft"}, "notes": ["The change that spin–orbit coupling makes to the gap is from HSE06 made self-consistent with it."], "values": {"band_gap_eV": 6.71, "gap_type": "direct", "valence_top_at": "Γ", "conduction_bottom_at": "Γ", "least_direct_gap_eV": 6.71, "band_gap_with_spin_orbit_eV": 6.69, "least_direct_gap_with_spin_orbit_eV": 6.69}, "structure": {"cell": {"a": 5.431, "c": 5.721}, "sites": [["Hf", "1a", 0, 0, 0], ["P", "2d", "1/3", "2/3", 0.275], ["O", "6i", 0.1788, 0.8212, 0.2051], ["F", "2d", "1/3", "2/3", 0.5456]], "relaxed_in": "r²SCAN+rVV10", "starting_structure": "a calculated one from the Open Quantum Materials Database"}, "ground_state": {"method": "r²SCAN+rVV10", "program": "dft", "energy_above_hull_meV_per_atom": 0, "band_gap_eV": 5.47, "band_gap_with_spin_orbit_eV": 5.44, "magnetic_order": "none"}, "notes_on_the_results": {"on_the_method": {"known_error": "In our tests on 19 crystals other than halides to which it gave over 6 eV, HSE06 missed the measured gap, mostly an edge of absorption, by 0.65 eV on average, and was usually too narrow."}}, "run_times": {"this_property": ["HSE06 single point, 2 runs (11 atoms): 8 s (3×3×3 k-mesh) and 11 s (48 k-points) on 16 vCPUs (AMD EPYC).", "HSE06+SOC single point (11 atoms, 3×3×3 k-mesh): 26 s on 16 vCPUs (AMD EPYC).", "Together these used 12 vCPU-minutes."]}}